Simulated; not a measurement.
{"formula": "La0.375Y0.625VO3", "space_group": "P2_1/c", "property": "random alloy", "of": {"alloy": "La1-xYxVO3", "x": 0.625}, "method": {"name": "r²SCAN+U (U = 1 eV on V) on a special quasirandom cell of 80 atoms, at 0 K and without the entropy of mixing; the gap is HSE06's without spin–orbit coupling, from that cell's highest filled level to its lowest empty one", "program": "The DFT code, and icet 4.0 for the arrangement", "known_error": "In our tests on seven magnetic oxides of Ti or V, HSE06's gap was 0.9 to 2.2 eV wider than the measured one."}, "notes": ["The gap is that of one small arrangement, whose outermost levels may lie on a few atoms, so it can differ in a larger cell.", "r²SCAN+U can choose the wrong magnetic order for an end member, or give one to a crystal that really has none.", "The distances are means over each shared site's 8 nearest atoms.", "The formation energy is relative to double hcp La, hcp Y (ferromagnetic in r²SCAN, unlike the real metal; the moments lower that metal by about 40 meV per Y atom), V's fitted energy and O₂'s fitted energy."], "values": {"band_gap_eV": 2.45, "mixing_energy_meV_per_atom": 17.8, "interaction_parameter_eV_per_shared_site": 0.38, "formation_energy_eV_per_atom": -3.261, "net_spin_moment_μB_per_atom": 0.4, "mean_sizes_of_spin_moments_in_atomic_spheres_μB": {"V": 1.51}, "density_g_per_cm3": 5.89, "volume_Å3_per_atom": 11.66, "volume_above_vegards_law_percent": 0.4, "mean_nearest_neighbour_distances_Å": {"La–O": 2.54, "Y–O": 2.45}}, "structure": {"cell": {"a": 5.394, "b": 5.648, "c": 9.351, "beta": 125.09}, "sites": [[{"La": 0.375, "Y": 0.625}, "4e", 0.2338, 0.0589, 0.7497], ["V", "2a", 0, 0, 0], ["V", "2d", 0.5, 0, 0.5], ["O", "4e", 0.1475, 0.2009, 0.4479], ["O", "4e", 0.2488, 0.6991, 0.4486], ["O", "4e", 0.3497, 0.0327, 0.251]], "relaxed_in": "r²SCAN+U", "starting_structure": "one between the relaxed LaVO3 and YVO3, both begun in the structure of LaVO3, which is a measured one from the Crystallography Open Database"}, "ground_state": {"method": "r²SCAN+U", "program": "dft", "energy_above_hull_meV_per_atom": 18}, "notes_on_the_results": {"notes": ["The cell's spins were started in the ferromagnetic order that was found for YVO3, with its ions' orbitals filled as in the end members. Another cell, which was started in LaVO3's order, gave a mixing energy of 18.4 meV per atom, at x = 0.625. No other start was tried, so a lower state may exist, and a real alloy's spins may be disordered. The mixing energy is taken from each end member's own lowest state, which for LaVO3 is antiferromagnetic.", "The structure is the supercell's average, in LaVO3's symmetry, and the atoms lie up to 0.18 Å from its sites. A learned potential took the relaxation's first steps, and DFT finished it."]}, "run_times": {"this_property": ["r²SCAN+U single point, 22 runs (20 atoms): from 9 s (36 k-points, light settings) to 75 s (36 k-points, spin-polarised) on 4 vCPUs, summing to 13 min.", "r²SCAN+U single point, 42 runs (spin-polarised): from 11 s (20 atoms, 36 k-points, light settings) to 26 min (80 atoms, 48 k-points) on 16 vCPUs, summing to 61 min.", "r²SCAN+U search for the lowest filling of the orbitals, 6 runs (20 atoms, spin-polarised, light settings): from 95 s (12 k-points) to 5.2 min (18 k-points) on 4 vCPUs, summing to 17 min.", "r²SCAN+U relaxation, 4 runs (20 atoms, 36 k-points, spin-polarised): from 51 s (5 steps) to 4.1 min (14 steps) on 4 vCPUs (Intel Xeon), summing to 7.8 min.", "r²SCAN+U relaxation, 2 runs (20 atoms, 150 k-points, spin-polarised, 2 steps): 4 to 8 s each on one H100 GPU.", "r²SCAN+U relaxation, 10 runs (spin-polarised): from 18 s (20 atoms, 48 k-points, 2 steps) to 20 min (80 atoms, 48 k-points, 2 steps) on 16 vCPUs (AMD EPYC), summing to 50 min.", "r²SCAN+U single point with band energies, 6 runs (spin-polarised): from 21 s (20 atoms, 200 k-points, bands at 24 k-points) to 33 min (80 atoms, 48 k-points, bands at 120 k-points) on 16 vCPUs, summing to 90 min.", "r²SCAN+U single point with band energies, 2 runs (20 atoms, 150 k-points, spin-polarised): 47 s (bands at 30 k-points) and 94 s (bands at 52 k-points) on 4 vCPUs.", "The learned potential PET-OMat, first guess at the structure, which DFT may not use (20 atoms): 10 s on 4 vCPUs (AMD EPYC).", "The learned potential PET-OMat, relaxations of the shaken end members, with the choice of their supercell (80 atoms): 37 s on 4 vCPUs (AMD EPYC).", "icet and the learned potential PET-OMat, search for a special quasirandom structure, and its relaxation to start DFT from (80 atoms): 45 s on 4 vCPUs (AMD EPYC).", "r²SCAN+U relaxation, unconverged, 5 runs (80 atoms, 3×3×3 k-mesh, spin-polarised): from 19 min to 61 min (both of those: 6 steps) on 16 vCPUs (AMD EPYC), summing to 3.5 h.", "HSE06 single point with band energies (80 atoms, 8 k-points, bands at 3 k-points, spin-polarised): 15 min on 32 vCPUs (AMD EPYC).", "Together these used 120 vCPU-hours and 13 s of an H100.", "Its runs, timed or not, include those on its pure end members."]}}